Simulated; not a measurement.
{"material": "amorphous SiO₂/largely crystalline HfO₂ with an oxide layer of 50% Mg and 50% Th", "family": "dipole layers between amorphous silica and largely crystalline hafnia", "design": {"dopant": "Th", "codopant": "Mg", "share": 50}, "added_cations_1e14_per_cm2": {"Mg": 3.63, "Th": 3.63}, "method": "Learned potentials made this structure. NEP89 quenched the two films, and PET-MAD relaxed them, and then, with every mass set to 25 u, melted the middle of the stack at 5000 K, held it at 3200 K for 4.5 ps, cooled it to 1400 K in 9 ps and then to 100 K, and relaxed it. r²SCAN at 500 eV (PAW, Γ point, dipole correction) then relaxed it for up to 12 steps, towards 0.12 eV/Å. Atoms tagged 0 stayed where the potentials put them, and those tagged 2 moved as one body. The undoped stacks' and crystalline oxides' values were calculated beforehand in the DFT code, with the same PAW files. A threshold shift is the vacuum step of a blank, which is the same stack with a layer of HfO₂, less this stack's.", "check_against_measurements": "This method missed its check: for six elements, differences between mean shifts were 0.32 V off, where 0.25 was allowed and predicting no change gives 0.44. That supports a large change's direction, and not its size. The other quantities are unchecked. No measured shift was compared for Th.", "limits": "There is no silicon channel, gate metal or fixed charge, and the layer was put at the interface by hand. The potentials have no explicit long-range electrostatics. PET-MAD's energies favour large dipoles more than r²SCAN's do, so it probably exaggerates differences between layers. The slab's free faces can set its gap. The melt's height is fixed by an assumed volume for each oxide, which the added thickness mostly repeats.", "note": "This is one small glass. Its step scatters from glass to glass by 0.6 to 1.2 V, depending on the layer, so only the mean of many is a prediction. A state's shares are as the DFT code divides it among the atoms, and another division would give other shares.", "zero_of_the_shifts": "The blank only adds HfO₂ to HfO₂, which should shift nothing, yet its vacuum step lies 0.26 ± 0.05 V from that of the stack with no layer, for an unknown cause. So the zero of these shifts is unsure by about that much, and those from the blank were mostly more negative than the measured ones.", "threshold_shift_of_all_cells_V": {"mean": -0.279, "standard_error": 0.066, "cells": 128, "mean_from_the_stack_with_no_layer": -0.014}, "r2SCAN": {"vacuum_step_hafnia_less_silica_eV": -1.112, "slab_gap_eV": 3.977, "highest_filled_state_shares": {"O": 0.95, "Si": 0.03, "Hf": 0.0, "Mg": 0.0, "Th": 0.01}, "lowest_empty_state_shares": {"O": 0.47, "Si": 0.0, "Hf": 0.5, "Mg": 0.0, "Th": 0.02}, "threshold_shift_V": 0.658, "largest_force_left_eV_per_angstrom": 0.09, "dopants": {"Mg": {"effective_coordination_number": 4.75, "oxygen_bond_angstrom": 2.035, "share_of_its_oxygens_on_Si": 0.56, "share_of_its_oxygens_on_Hf": 0.61}, "Th": {"effective_coordination_number": 5.29, "oxygen_bond_angstrom": 2.326, "share_of_its_oxygens_on_Si": 0.29, "share_of_its_oxygens_on_Hf": 0.71}}, "Si_O_Si_bridges": 41, "oxygens_on_one_Si": 14, "O_O_bonds": 0}, "structure_from_the_learned_potentials": {"cell_angstrom": [10.5, 10.5, 29.0], "elements": "O O Si Si Si O O O Si O O Si O O Si O Si O Si Si O O O O O Si O Si O O O O Si O Si Si O O Si O O O O Si O O O O O O Si O O Si O O O O O O Si O Si O Si Si O O O Si Si O O O O O O O Hf O O Hf O Hf O Hf Hf O Hf O Hf Hf O O Hf O O O Hf O O O O O O Hf O O Hf O O Hf O O Hf O Hf O Hf O Hf Hf Hf O Hf O Hf O O O Hf O O O O O O O O O Hf O O Hf O O Mg O Mg O O O O Th O Mg O Th O Th O O Mg Th", "tags": "11100011100110011011101000011110000000100010011110101111001111101011100022111121112122111221121122212221122111211111211112212211121212112211111211111111111111111111", "positions_angstrom": [[6.611, 0.415, 10.94], [2.876, 7.764, 14.413], [1.19, 6.468, 11.447], [5.177, 0.056, 6.865], [10.236, 8.836, 7.251], [8.065, 0.122, 8.564], [4.411, 1.881, 12.145], [10.394, 1.384, 9.151], [4.311, 0.63, 13.26], [1.141, 4.42, 7.644], [4.697, 5.555, 5.684], [0.694, 4.603, 13.783], [1.694, 3.531, 14.435], [2.021, 5.082, 5.28], [1.091, 3.98, 6.078], [5.961, 8.457, 9.894], [3.268, 8.364, 12.913], [6.965, 6.523, 6.828], [9.46, 0.047, 9.412], [4.708, 4.1, 9.307], [1.339, 6.157, 9.791], [5.476, 10.496, 8.428], [8.043, 6.917, 9.222], [4.266, 1.364, 6.466], [8.49, 2.088, 6.835], [3.159, 6.142, 5.81], [2.283, 10.496, 5.494], [5.653, 10.08, 9.965], [1.363, 5.075, 12.36], [2.428, 2.153, 10.325], [5.095, 4.633, 10.779], [9.384, 10.019, 6.455], [2.674, 8.983, 6.008], [4.204, 9.258, 6.586], [2.622, 1.268, 6.478], [8.585, 3.684, 6.492], [8.774, 4.814, 7.672], [2.877, 6.382, 7.397], [1.48, 1.138, 9.488], [6.706, 0.15, 6.259], [2.934, 7.616, 5.126], [1.292, 8.655, 6.84], [9.397, 10.43, 11.03], [8.154, 0.487, 6.986], [1.854, 2.555, 5.9], [7.784, 8.372, 11.691], [3.188, 4.501, 9.103], [3.158, 10.015, 13.031], [4.856, 2.493, 9.519], [9.471, 7.399, 7.058], [3.954, 1.644, 10.574], [7.084, 4.106, 5.901], [6.796, 6.311, 11.482], [9.762, 2.005, 13.588], [4.12, 0.035, 10.435], [5.295, 5.631, 13.336], [10.009, 3.853, 5.645], [5.543, 4.683, 8.048], [0.371, 9.543, 13.022], [10.322, 7.034, 12.07], [7.188, 7.543, 10.447], [7.02, 3.898, 12.6], [0.365, 0.089, 11.845], [2.164, 1.002, 8.038], [6.004, 4.994, 12.043], [2.068, 5.464, 8.461], [9.732, 3.704, 13.667], [1.396, 10.425, 10.602], [8.397, 1.404, 13.044], [8.352, 6.4, 7.69], [6.032, 5.204, 6.574], [10.206, 9.215, 8.831], [9.399, 3.276, 22.229], [1.893, 10.137, 21.61], [9.682, 10.38, 18.183], [0.744, 9.44, 15.878], [5.572, 7.552, 15.266], [4.343, 10.203, 17.256], [3.336, 8.537, 22.059], [9.958, 1.522, 15.123], [0.17, 5.162, 18.975], [4.818, 4.544, 17.63], [9.978, 8.62, 23.874], [6.017, 3.724, 21.018], [1.924, 1.542, 23.535], [3.105, 1.5, 21.872], [8.648, 8.638, 18.314], [7.029, 9.162, 19.771], [7.788, 4.229, 14.897], [4.153, 3.319, 22.025], [8.71, 1.357, 22.024], [0.459, 0.012, 19.876], [7.824, 6.296, 14.543], [6.834, 4.693, 22.77], [5.937, 10.422, 21.001], [3.741, 4.788, 15.909], [9.79, 6.97, 21.988], [7.236, 7.683, 23.8], [5.961, 6.557, 22.849], [6.796, 2.546, 14.899], [9.904, 10.112, 21.734], [1.529, 3.492, 21.736], [2.005, 8.588, 23.689], [6.805, 1.865, 21.295], [4.834, 8.172, 12.621], [0.65, 6.863, 23.449], [1.747, 6.752, 21.75], [2.022, 1.637, 20.045], [5.986, 7.229, 19.782], [9.578, 1.556, 20.237], [1.916, 4.967, 23.758], [3.112, 2.877, 15.621], [4.748, 2.332, 16.972], [10.483, 8.4, 19.614], [0.296, 0.787, 16.728], [5.141, 5.68, 20.983], [8.744, 5.18, 21.99], [9.194, 7.396, 16.716], [1.418, 3.592, 19.451], [2.601, 5.175, 20.025], [1.476, 6.942, 19.594], [3.047, 5.113, 22.05], [0.536, 3.325, 23.43], [7.547, 1.559, 17.531], [8.406, 8.48, 22.395], [9.92, 1.36, 23.717], [6.558, 7.582, 13.373], [5.888, 3.67, 19.065], [9.045, 4.331, 16.468], [7.403, 10.273, 22.393], [3.44, 1.227, 18.306], [9.94, 5.151, 23.77], [7.958, 4.315, 20.378], [5.42, 8.328, 21.612], [7.448, 6.869, 21.355], [1.853, 10.237, 18.346], [3.966, 6.703, 23.11], [4.332, 10.461, 22.297], [2.934, 3.388, 18.148], [7.182, 9.032, 17.002], [7.026, 6.956, 16.506], [3.14, 8.066, 20.087], [4.562, 1.031, 19.982], [0.712, 10.21, 23.323], [7.576, 6.84, 18.619], [0.428, 1.575, 12.526], [6.587, 2.014, 12.715], [7.932, 8.932, 14.1], [10.449, 5.804, 16.893], [6.486, 4.91, 16.449], [2.17, 1.394, 16.524], [2.396, 7.543, 11.814], [1.703, 7.008, 17.59], [2.684, 8.741, 16.622], [5.848, 0.196, 13.539], [7.806, 10.18, 12.337], [0.385, 5.821, 14.825], [8.527, 3.231, 18.419], [3.996, 1.456, 14.6], [9.942, 7.944, 14.183], [5.068, 6.537, 18.082], [0.216, 2.492, 18.056], [4.144, 6.235, 14.714], [6.241, 0.669, 16.048]]}, "structure_after_r2SCAN": {"cell_angstrom": [10.5, 10.5, 29.0], "elements": "O O Si Si Si O O O Si O O Si O O Si O Si O Si Si O O O O O Si O Si O O O O Si O Si Si O O Si O O O O Si O O O O O O Si O O Si O O O O O O Si O Si O Si Si O O O Si Si O O O O O O O Hf O O Hf O Hf O Hf Hf O Hf O Hf Hf O O Hf O O O Hf O O O O O O Hf O O Hf O O Hf O O Hf O Hf O Hf O Hf Hf Hf O Hf O Hf O O O Hf O O O O O O O O O Hf O O Hf O O Mg O Mg O O O O Th O Mg O Th O Th O O Mg Th", "tags": "11100011100110011011101000011110000000100010011110101111001111101011100022111121112122111221121122212221122111211111211112212211121212112211111211111111111111111111", "positions_angstrom": [[6.646, 0.4, 10.887], [2.865, 7.658, 14.291], [1.153, 6.415, 11.376], [5.177, 0.056, 6.865], [10.236, 8.836, 7.251], [8.065, 0.122, 8.564], [4.458, 1.84, 12.074], [10.386, 1.383, 9.174], [4.35, 0.53, 13.127], [1.141, 4.42, 7.644], [4.697, 5.555, 5.684], [0.726, 4.502, 13.654], [1.732, 3.417, 14.277], [2.021, 5.082, 5.28], [1.091, 3.98, 6.078], [5.976, 8.436, 9.845], [3.251, 8.278, 12.802], [6.965, 6.523, 6.828], [9.457, 0.039, 9.409], [4.693, 4.063, 9.273], [1.282, 6.152, 9.728], [5.476, 10.496, 8.428], [8.068, 6.905, 9.211], [4.266, 1.364, 6.466], [8.49, 2.088, 6.835], [3.159, 6.142, 5.81], [2.283, 10.496, 5.494], [5.669, 10.053, 9.945], [1.385, 5.006, 12.24], [2.422, 2.119, 10.332], [5.117, 4.53, 10.749], [9.384, 10.019, 6.455], [2.674, 8.983, 6.008], [4.204, 9.258, 6.586], [2.622, 1.268, 6.478], [8.585, 3.684, 6.492], [8.774, 4.814, 7.672], [2.877, 6.382, 7.397], [1.472, 1.118, 9.483], [6.706, 0.15, 6.259], [2.934, 7.616, 5.126], [1.292, 8.655, 6.84], [9.42, 10.344, 11.012], [8.154, 0.487, 6.986], [1.854, 2.555, 5.9], [7.779, 8.329, 11.658], [3.181, 4.513, 9.122], [3.181, 9.928, 12.92], [4.812, 2.449, 9.422], [9.471, 7.399, 7.058], [3.954, 1.611, 10.518], [7.084, 4.106, 5.901], [6.784, 6.267, 11.399], [9.794, 1.931, 13.465], [4.136, -0.003, 10.418], [5.389, 5.489, 13.296], [10.009, 3.853, 5.645], [5.543, 4.683, 8.048], [0.437, 9.434, 12.954], [10.285, 6.937, 12.023], [7.188, 7.516, 10.411], [7.128, 3.841, 12.454], [0.406, -0.018, 11.789], [2.164, 1.002, 8.038], [6.067, 4.921, 11.962], [2.068, 5.464, 8.461], [9.77, 3.616, 13.53], [1.424, 10.354, 10.531], [8.422, 1.361, 12.919], [8.352, 6.4, 7.69], [6.032, 5.204, 6.574], [10.206, 9.215, 8.831], [9.426, 3.114, 22.013], [1.92, 9.975, 21.394], [9.732, 10.225, 17.999], [0.787, 9.26, 15.746], [5.53, 7.482, 15.16], [4.402, 10.079, 17.067], [3.363, 8.375, 21.843], [9.98, 1.398, 14.983], [0.167, 5.005, 18.824], [4.833, 4.427, 17.45], [10.005, 8.458, 23.658], [6.047, 3.558, 20.812], [1.951, 1.38, 23.319], [3.132, 1.338, 21.656], [8.685, 8.501, 18.16], [7.083, 9.013, 19.606], [7.75, 4.141, 14.718], [4.18, 3.157, 21.809], [8.737, 1.195, 21.808], [0.498, -0.143, 19.673], [7.825, 6.237, 14.42], [6.861, 4.531, 22.554], [5.968, 10.274, 20.806], [3.752, 4.676, 15.753], [9.817, 6.808, 21.772], [7.263, 7.521, 23.584], [5.988, 6.395, 22.632], [6.774, 2.458, 14.713], [9.931, 9.95, 21.518], [1.556, 3.33, 21.52], [2.032, 8.426, 23.473], [6.843, 1.704, 21.076], [4.805, 8.014, 12.509], [0.677, 6.701, 23.233], [1.774, 6.59, 21.534], [2.06, 1.485, 19.835], [6.0, 7.082, 19.596], [9.63, 1.412, 20.037], [1.943, 4.805, 23.542], [3.141, 2.752, 15.468], [4.788, 2.216, 16.8], [10.513, 8.245, 19.432], [0.356, 0.623, 16.539], [5.17, 5.523, 20.772], [8.77, 5.018, 21.774], [9.211, 7.269, 16.575], [1.428, 3.42, 19.243], [2.633, 5.006, 19.803], [1.475, 6.753, 19.4], [3.074, 4.951, 21.834], [0.563, 3.163, 23.214], [7.589, 1.382, 17.346], [8.433, 8.318, 22.179], [9.947, 1.198, 23.501], [6.557, 7.535, 13.303], [5.91, 3.531, 18.867], [9.034, 4.205, 16.282], [7.43, 10.111, 22.177], [3.487, 1.1, 18.116], [9.967, 4.989, 23.554], [7.982, 4.156, 20.171], [5.447, 8.166, 21.396], [7.475, 6.714, 21.151], [1.913, 10.085, 18.156], [3.993, 6.541, 22.894], [4.358, 10.299, 22.081], [2.931, 3.238, 17.922], [7.199, 8.91, 16.872], [7.019, 6.865, 16.37], [3.157, 7.908, 19.87], [4.598, 0.914, 19.797], [0.739, 10.048, 23.107], [7.588, 6.695, 18.442], [0.479, 1.478, 12.441], [6.622, 1.961, 12.55], [7.932, 8.894, 14.072], [10.449, 5.653, 16.728], [6.478, 4.806, 16.277], [2.216, 1.235, 16.33], [2.353, 7.5, 11.704], [1.706, 6.831, 17.411], [2.758, 8.583, 16.52], [5.875, 0.048, 13.389], [7.813, 10.121, 12.311], [0.412, 5.712, 14.697], [8.548, 3.062, 18.209], [4.059, 1.318, 14.487], [9.957, 7.852, 14.128], [5.07, 6.44, 17.886], [0.253, 2.335, 17.856], [4.142, 6.123, 14.561], [6.266, 0.524, 15.861]]}, "run_times": ["melt and quench of 2 cells with the learned potential PET-MAD, 64 runs (164 atoms): 2,047 to 6,307 s each on 4 vCPUs (AMD EPYC, Intel Xeon).", "r²SCAN relaxation, 128 runs (164 atoms): 174 to 1,179 s each on 16 vCPUs (AMD EPYC, Intel Xeon).", "HSE06 single point, 4 runs (164 atoms): 700 to 747 s each on 16 vCPUs (AMD EPYC)."]}